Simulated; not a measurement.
{"formula": "ZnTiF6", "space_group": "R-3", "property": "dielectric response", "method": {"name": "r²SCAN perturbation theory, at 0 K", "program": "our DFT code", "known_error": "In our tests against measurements, in r²SCAN, electronic permittivities under 5, in transition metals' compounds, were typically 10% off (4 crystals), and static ones under 20 were 4% off (85, mostly measured at room temperature)."}, "notes": ["The indices and the reflectance, at normal incidence, hold well below the gap and above the vibrations, and the polarisability is by Clausius and Mossotti's relation. A single permittivity is a mean over directions, and the single index and the reflectance follow from the mean electronic permittivity. The principal indices are listed lowest first, and the birefringence is their spread.", "Tensors have x along a and y in the plane of a and b, and a Born tensor is that of the atom at its site's listed position, with a row for each direction of the field.", "The listed frequencies are harmonic, at Γ and transverse, with each degenerate set given once. Stability away from Γ wasn't calculated.", "The remaining notes are on the crystal's structure and ground state.", "The gap of a halide in r²SCAN is typically 25 to 35% too narrow, by our tests."], "structure": {"cell": {"a": 5.147, "c": 13.513}, "sites": [["Zn", "3a", 0, 0, 0], ["Ti", "3b", 0, 0, 0.5], ["F", "18f", 0.0135, 0.4004, 0.2468]], "relaxed_in": "r²SCAN", "starting_structure": "a calculated one from the Materials Project"}, "values": {"static_permittivity": 8.6, "electronic_permittivity": 2.54, "ionic_permittivity": 6.06, "refractive_index": 1.59, "principal_refractive_indices": [1.589, 1.589, 1.605], "birefringence": 0.015, "reflectance_below_the_gap": 0.052, "electronic_polarisability_Å3_per_formula_unit": 8.38, "static_permittivity_tensor": [[8.28, 0, 0], [0, 8.28, 0], [0, 0, 9.25]], "electronic_permittivity_tensor": [[2.53, 0, 0], [0, 2.53, 0], [0, 0, 2.57]], "born_charges_e": [{"site": "Zn", "mean": 2.66, "tensor": [[2.6, -0.37, 0], [0.37, 2.6, 0], [0, 0, 2.79]]}, {"site": "Ti", "mean": 4.76, "tensor": [[4.74, 0.36, 0], [-0.36, 4.74, 0], [0, 0, 4.8]]}, {"site": "F", "mean": -1.24, "tensor": [[-1.32, -0.54, 0.67], [-0.54, -1.13, 0.55], [0.66, 0.55, -1.27]]}], "infrared_active_frequencies_cm-1": [151, 154, 186, 213, 337, 340, 542, 547], "permittivity_that_each_adds": [1.03, 1.12, 1.57, 0.57, 0.0, 0.23, 1.01, 0.53], "other_optical_frequencies_cm-1": [102, 183, 285, 298, 456, 656], "highest_polar_longitudinal_frequency_cm-1": 716}, "ground_state": {"method": "r²SCAN", "program": "our DFT code", "energy_above_hull_meV_per_atom": 0, "magnetic_order": "none"}, "notes_on_the_results": {"notes": ["Of the 6.06 that the ions add to the mean permittivity, 1.57 comes from the vibration at 186 cm⁻¹ (kinetic energy 57% F and 33% Zn), 1.12 from that at 154 cm⁻¹ (60% F and 40% Zn) and 1.03 from that at 151 cm⁻¹ (80% F and 20% Zn). The polar vibrations' mean frequency, weighted by what each adds and taken over inverse squares, is 196 cm⁻¹.", "The lowest optical vibration's kinetic energy is 100% F, and the highest one's 100% F.", "The structure's symmetry forbids piezoelectricity.", "The remaining notes are on the crystal's structure and ground state.", "An estimate puts this formula's other structure higher. It rests on a stored DFT result in ABINIT's r²SCAN, shifted by a fit to the scale of our DFT code's r²SCAN. Only the shift depends on a structure that a learned potential relaxed."]}, "run_times": {"this_property": ["Our DFT code, r²SCAN DFPT Γ-point phonons, permittivity and Born charges with their ground state (8 atoms, 98 k-points, further k-points of its own for the field's response): 15 s on 16 vCPUs (AMD EPYC)."]}}